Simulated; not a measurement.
{"formula": "Sc4Ni3Ga16", "space_group": "P4/mmm", "property": "electric field gradients and quadrupole couplings", "method": {"name": "r²SCAN", "program": "our DFT code", "known_error": "In our tests on 74 crystals, 83 quadrupole couplings of various elements lay typically 10% from the measured ones, and within 25% four times in five, though small ones can be far off."}, "notes": ["The gradients are for atoms at rest. Vzz is the tensor's principal value of largest size. A coupling is the size of eQVzz/h, for the isotope's tabulated quadrupole moment Q (Stone, IAEA, INDC(NDS)-0833, 2021). A site's number counts its element's sites in the structure's order."], "caution": "Some of these results are doubtful; see the notes after them.", "values": {"sites": {"Sc": {"Vzz_1e21_V_per_m2": 1.39, "asymmetry": 0.46, "isotope": "45Sc", "quadrupole_coupling_size_MHz": 7.38, "highest_NQR_line_MHz": 1.55}, "Ni1": {"Vzz_1e21_V_per_m2": 0.55, "asymmetry": 0.0, "isotope": "61Ni", "quadrupole_coupling_size_MHz": 2.15, "highest_NQR_line_MHz": 1.07}, "Ni2": {"Vzz_1e21_V_per_m2": -1.23, "asymmetry": 0.4, "isotope": "61Ni", "quadrupole_coupling_size_MHz": 4.81, "highest_NQR_line_MHz": 2.47}, "Ga1": {"Vzz_1e21_V_per_m2": -1.14, "asymmetry": 0.0, "Vzz_axis": "along c (towards a neighbouring Ni)", "isotope": "69Ga", "quadrupole_coupling_size_MHz": 4.69, "highest_NQR_line_MHz": 2.35}, "Ga2": {"Vzz_1e21_V_per_m2": 4.79, "asymmetry": 0.0, "Vzz_axis": "along c", "isotope": "69Ga", "quadrupole_coupling_size_MHz": 19.8, "highest_NQR_line_MHz": 9.9}, "Ga3": {"Vzz_1e21_V_per_m2": 2.57, "asymmetry": 0.69, "Vzz_axis": "along c", "isotope": "69Ga", "quadrupole_coupling_size_MHz": 10.6, "highest_NQR_line_MHz": 5.71}, "Ga4": {"Vzz_1e21_V_per_m2": 9.85, "asymmetry": 0.25, "Vzz_axis": "at 86° to its shortest bond (to Ni)", "isotope": "69Ga", "quadrupole_coupling_size_MHz": 40.7, "highest_NQR_line_MHz": 20.6}}}, "structure": {"cell": {"a": 5.89, "c": 10.624}, "sites": [["Sc", "4i", 0, 0.5, 0.1917], ["Ni", "1a", 0, 0, 0], ["Ni", "2e", 0, 0.5, 0.5], ["Ga", "2g", 0, 0, 0.2229], ["Ga", "2h", 0.5, 0.5, 0.198], ["Ga", "4j", 0.2811, 0.2811, 0], ["Ga", "8r", 0.2541, 0.2541, 0.3776]], "relaxed_in": "r²SCAN", "starting_structure": "a calculated one from the Alexandria database"}, "ground_state": {"method": "r²SCAN", "program": "our DFT code", "energy_above_hull_meV_per_atom": 8, "magnetic_order": "none"}, "notes_on_the_results": {"notes": ["By Löwdin's projections, Ga2's p orbital along the axis of Vzz holds 0.64 electrons, and the two across it 0.79 each on average; Ga3's p orbital along the axis of Vzz holds 0.74 electrons, and the two across it 0.77 each on average; Ga4's p orbital along the axis of Vzz holds 0.58 electrons, and the two across it 0.81 each on average. These counts move charge from anions to cations, so they compare only between sites with like neighbours, and to about 0.03 electron. In our tests such counts followed large changes of a gradient, but not always those of about 10%.", "The gradient at Ni1 and Ni2 is less sure than the known error says. In our repeats of gradients over 0.3 × 10²¹ V/m² that passed our other checks, our DFT code's and VASP's sizes differed by over a quarter at 17 of 48 sites of Ni and 12 of 44 of Ir, against 4% of all others.", "At Sc, Ni1 and Ni2, a coarser mesh of k-points may change the gradient by up to a quarter, or by 0.04 × 10²¹ V/m² where it is small."]}, "run_times": {"this_property": ["Our DFT code, r²SCAN single point with electric field gradients, 2 runs (23 atoms): 27 s (294 k-points) and 45 s (512 k-points) on 16 vCPUs (Intel Xeon).", "Our DFT code, r²SCAN single point (23 atoms, 294 k-points): 77 s on 16 vCPUs (Intel Xeon).", "Together these used 40 vCPU-minutes."]}}